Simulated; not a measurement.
{"material": "amorphous Mg₇₀Zn₂₇Ag₃", "nominal_atomic_percent": {"Ag": 3.0, "Mg": 70.0, "Zn": 27.0}, "how_its_cells_were_made": "The learned potential PET-MAD-S 1.6 cooled 6 melts of about 100 atoms (starting temperature 1100 to 1200 K) at 12 to 13 K/ps, with its pressure corrected to DFT's, to 45% of their starting temperature, and then to 300 K in a few ps. VASP, in r²SCAN at one k-point, without spin, then relaxed each glass's atoms and volume at 0 K. So fast a quench leaves more disorder than a real glass has, and the composition may really crystallise or unmix.", "cell": "Number 5 of 6. One cell's values scatter about the glass's.", "atoms_in_the_cell": {"Ag": 2, "Mg": 69, "Zn": 27}, "structure": {"method": "A learned potential's quench, relaxed in r²SCAN by VASP.", "cubic_cell_side_angstrom": 12.471, "positions_angstrom": {"Ag": [[2.0, 11.54, 7.11], [5.0, 5.25, 2.62]], "Mg": [[4.81, 6.03, 8.06], [4.93, 11.58, 6.78], [1.27, 9.36, 8.78], [10.37, 1.31, 10.84], [10.04, 5.15, 5.97], [7.71, 11.08, 5.92], [10.43, 4.56, 12.04], [1.96, 1.87, 8.03], [1.98, 6.78, 7.26], [7.31, 5.87, 4.34], [3.58, 12.23, 9.35], [10.31, 10.5, 4.57], [0.16, 4.39, 7.42], [11.26, 2.1, 1.19], [5.46, 11.19, 11.44], [4.3, 6.42, 5.06], [3.1, 8.57, 3.37], [7.43, 4.61, 7.42], [6.88, 1.55, 6.33], [11.48, 6.71, 1.35], [5.67, 1.56, 11.15], [1.08, 10.76, 2.25], [2.88, 7.5, 10.6], [2.48, 4.73, 9.42], [12.19, 6.42, 9.8], [9.55, 7.49, 11.52], [7.61, 10.63, 2.85], [11.42, 10.86, 7.5], [6.37, 7.33, 10.59], [0.79, 9.45, 5.35], [0.49, 12.26, 9.96], [1.26, 1.45, 2.92], [2.74, 3.33, 1.04], [7.19, 5.59, 0.75], [2.94, 2.24, 10.82], [4.86, 2.72, 8.36], [5.24, 4.51, 10.92], [0.21, 0.03, 5.23], [3.8, 1.64, 5.59], [10.15, 10.76, 10.87], [11.6, 1.52, 7.8], [7.8, 9.8, 9.25], [6.39, 0.54, 1.4], [10.16, 4.12, 9.08], [9.24, 12.24, 0.84], [3.0, 3.88, 3.92], [7.77, 2.47, 9.43], [2.49, 10.62, 11.82], [6.2, 2.88, 3.51], [3.04, 11.48, 4.43], [0.49, 5.67, 4.6], [8.93, 6.91, 8.6], [0.2, 3.06, 10.52], [9.04, 12.46, 8.36], [12.45, 8.92, 11.62], [11.18, 2.59, 4.47], [11.61, 7.46, 7.01], [9.72, 4.56, 2.67], [7.55, 9.52, 0.12], [10.51, 7.52, 4.13], [8.12, 2.7, 0.14], [1.25, 5.52, 12.22], [5.96, 7.91, 2.4], [8.64, 0.97, 3.56], [3.57, 9.06, 6.42], [10.62, 9.65, 1.6], [4.65, 9.42, 9.16], [6.56, 8.15, 6.81], [4.53, 10.77, 1.88]], "Zn": [[9.97, 0.38, 5.89], [9.32, 2.58, 7.02], [2.16, 5.99, 2.35], [2.89, 4.24, 6.66], [8.72, 7.54, 2.04], [3.99, 1.3, 2.77], [7.91, 12.45, 10.92], [4.67, 8.76, 12.41], [5.31, 4.01, 5.87], [4.02, 6.31, 0.45], [8.45, 3.39, 4.84], [0.49, 8.13, 2.97], [1.21, 1.02, 0.01], [9.3, 8.99, 6.81], [0.2, 4.22, 2.15], [11.27, 12.32, 2.8], [3.69, 0.57, 0.38], [11.94, 11.75, 0.17], [5.49, 9.71, 4.51], [2.08, 8.17, 0.8], [5.78, 12.45, 4.17], [8.02, 5.08, 10.55], [8.0, 8.59, 4.5], [6.34, 12.43, 8.89], [5.44, 3.16, 0.92], [10.83, 8.78, 9.23], [1.15, 2.65, 5.55]]}}, "density": {"method": "The volume that VASP's r²SCAN gave after the learned potential's quench.", "known_error": "Against 31 measured amorphous metals it was 3% high on average, and its root-mean-square error in a change was 9%.", "g_per_cm3": 3.13}, "resistivity": {"method": "Calculated by the Kubo–Greenwood formula, in r²SCAN without spin, by our plane-wave PAW DFT code, at 500 eV on a shifted 3×3×3 mesh. The formula's delta function is broadened to a half-width of 0.1 eV at 1/e of its height. The conductivity is averaged over the axes. The structure is VASP's relaxed one, with no thermal motion, so the temperature enters only by the Fermi function. Spin–orbit coupling, localisation beyond the cell, and a real sample's impurities, voids and surfaces are left out.", "known_error": "It narrowly missed our bar on 93 measured amorphous metals with under 40% of Mn, Fe and Co. It was about 10% low on average, and the root-mean-square error of the logarithm was 26% (32% among films), against 53% for one constant. By a split made afterwards, the 71 that are based on transition metals give 21% against 28%, with 83% of clearly different pairs in the right order, where our bar is 85%. All ten that measure over 300 µΩ cm came out at 0.4 to 0.7 of that. Only one of the 93 held nitrogen, and none was a boride or phosphide of an early transition metal.", "cautions": ["Some of these results are doubtful; see the notes after them."], "at_300_k_microohm_cm": 47.9, "at_other_broadenings_microohm_cm": {"0.05 eV": 51.7, "0.2 eV": 48.9, "0.4 eV": 56.1}, "notes_on_the_results": {"cautions": ["Among the 16 checked alloys that were calculated at under 100 µΩ cm, one constant did nearly as well as this method (27% against 24%), and so good a conductor can need a larger cell."]}}, "density_of_states": {"method": "Our sums over the same levels, in r²SCAN without spin, by our plane-wave PAW DFT code, each broadened by exp(−x²/s²) with s = 0.15 eV, and counting both spins.", "known_error": "It wasn't checked against measurements. A measured Sommerfeld coefficient is larger than the bare one, by the electrons' coupling to vibrations and spins.", "at_the_fermi_level_per_ev_and_atom": 0.34}, "run_times": ["r²SCAN ground state and Kubo–Greenwood sums in our DFT code (98 atoms): 166 s on 16 vCPUs (AMD EPYC)."]}